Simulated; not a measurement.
{"formula": "BaAg2Zn5", "space_group": "Immm", "property": "Bader charges", "method": {"name": "r²SCAN, with Bader's analysis of the density", "program": "our DFT code", "known_error": "In our tests on over 100 crystals, our DFT code's and VASP's mean charges of an element differed by 0.01 e in the median, and by about 0.3 e at most, in perchlorates, where our DFT code's match a calculation with all the electrons."}, "notes": ["Sites are numbered by element in the order of the structure's list, and are given only where an element's atoms differ by 0.05 e or more.", "A Bader charge is not an oxidation state: in a salt it's usually smaller, and in an alloy it also counts how the atoms share the space.", "Our own script averages the atoms' charges, and gives any maximum of the density on a bond between two like atoms of a non-metal or metalloid to those atoms.", "Electrons between the atoms, as in an electride, count as an atom's unless the density has a maximum there."], "values": {"mean_charges_e": {"Ba": 1.24, "Ag": -0.59, "Zn": -0.01}, "charges_of_unlike_sites_e": {"Zn1": 0.03, "Zn2": -0.02}, "mean_basin_volumes_Å3": {"Ba": 26.5, "Ag": 22.8, "Zn": 18.0}}, "structure": {"cell": {"a": 4.331, "b": 7.248, "c": 10.314}, "sites": [["Ba", "2a", 0, 0, 0], ["Ag", "4j", 0.5, 0, 0.2549], ["Zn", "2d", 0.5, 0, 0.5], ["Zn", "8l", 0, 0.1772, 0.3647]], "relaxed_in": "r²SCAN", "starting_structure": "a calculated one from the Alexandria database"}, "ground_state": {"method": "r²SCAN", "program": "our DFT code", "energy_above_hull_meV_per_atom": 127, "magnetic_order": "none"}, "run_times": {"this_property": ["Our DFT code, r²SCAN single point with Bader charges (8 atoms, 576 k-points): 41 s on 4 vCPUs (Intel Xeon)."]}}